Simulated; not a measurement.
{"formula": "SiCl2", "space_group": "C2/c", "property": "Bader charges", "method": {"name": "r²SCAN+rVV10, with Bader's analysis of the density", "program": "our DFT code", "known_error": "In our tests on over 100 crystals, our DFT code's and VASP's mean charges of an element differed by 0.01 e in the median, and by about 0.3 e at most, in perchlorates, where our DFT code's match a calculation with all the electrons."}, "notes": ["A Bader charge is not an oxidation state: in a salt it's usually smaller, and in an alloy it also counts how the atoms share the space.", "Our own script averages the atoms' charges, and gives any maximum of the density on a bond between two like atoms of a non-metal or metalloid to those atoms.", "The remaining notes are on the crystal's structure and ground state.", "A real form can lie above another if it is made at high pressure or temperature. DFT can also misrank two forms, as r²SCAN puts rutile above anatase, and hcp Co above bcc.", "In a crystal of molecules, the gap in r²SCAN+rVV10 was typically 35 to 45% narrower than by G₀W₀ in our tests."], "structure": {"cell": {"a": 17.456, "b": 9.643, "c": 13.219, "beta": 110.49}, "sites": [["Si", "8f", 0.1177, 0.199, 0.4875], ["Si", "8f", 0.1459, 0.4046, 0.411], ["Si", "8f", 0.2173, 0.0285, 0.5023], ["Cl", "8f", 0.008, 0.1158, 0.3943], ["Cl", "8f", 0.0718, 0.439, 0.9271], ["Cl", "8f", 0.1173, 0.2509, 0.6376], ["Cl", "8f", 0.1294, 0.3745, 0.2514], ["Cl", "8f", 0.1957, 0.1415, 0.081], ["Cl", "8f", 0.2029, 0.0162, 0.845]], "relaxed_in": "r²SCAN+rVV10", "starting_structure": "a measured one from the Crystallography Open Database"}, "values": {"mean_charges_e": {"Si": 1.5, "Cl": -0.75}, "mean_basin_volumes_Å3": {"Si": 12.5, "Cl": 35.1}}, "ground_state": {"method": "r²SCAN+rVV10", "program": "our DFT code", "energy_above_hull_meV_per_atom": 92, "magnetic_order": "none"}, "notes_on_the_results": {"notes": ["The basins leave out 5% of the cell, where the density is under 0.001 electrons per bohr³.", "The remaining notes are on the crystal's structure and ground state.", "Another structure of this formula, one from the Materials Project in space group Pnma, whose strongest bonds, judged by their lengths, form chains, lies 17 meV per atom below the crystal."]}, "run_times": {"this_property": ["Our DFT code, r²SCAN+rVV10 single point with Bader charges (36 atoms, 48 k-points): 46 s on 16 vCPUs (Intel Xeon)."]}}